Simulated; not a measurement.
{"formula": "RbMgScSe3", "space_group": "P2_1/m", "property": "Bader charges", "method": {"name": "r²SCAN+rVV10, with Bader's analysis of the density", "program": "our DFT code", "known_error": "In our tests on over 100 crystals, our DFT code's and VASP's mean charges of an element differed by 0.01 e in the median, and by about 0.3 e at most, in perchlorates, where our DFT code's match a calculation with all the electrons."}, "notes": ["Sites are numbered by element in the order of the structure's list, and are given only where an element's atoms differ by 0.05 e or more.", "A Bader charge is not an oxidation state: in a salt it's usually smaller, and in an alloy it also counts how the atoms share the space.", "Our own script averages the atoms' charges, and gives any maximum of the density on a bond between two like atoms of a non-metal or metalloid to those atoms.", "The remaining notes are on the crystal's structure and ground state.", "The gap in r²SCAN+rVV10 is typically 20 to 30% too narrow, by our tests."], "structure": {"cell": {"a": 8.92, "b": 4.077, "c": 9.958, "beta": 110.03}, "sites": [["Rb", "2e", 0.2228, 0.25, 0.2454], ["Mg", "2e", 0.0877, 0.25, 0.6162], ["Sc", "2e", 0.6673, 0.25, 0.1246], ["Se", "2e", 0.1239, 0.25, 0.8752], ["Se", "2e", 0.5232, 0.25, 0.8475], ["Se", "2e", 0.7856, 0.25, 0.4515]], "relaxed_in": "r²SCAN+rVV10", "starting_structure": "a calculated one from the Alexandria database"}, "values": {"mean_charges_e": {"Rb": 0.82, "Mg": 1.63, "Sc": 1.81, "Se": -1.42}, "charges_of_unlike_sites_e": {"Se1": -1.41, "Se2": -1.25, "Se3": -1.6}, "mean_basin_volumes_Å3": {"Rb": 28.5, "Mg": 6.1, "Sc": 11.2, "Se": 39.8}}, "ground_state": {"method": "r²SCAN+rVV10", "program": "our DFT code", "energy_above_hull_meV_per_atom": 47, "magnetic_order": "none"}, "notes_on_the_results": {"notes": ["The basins leave out 3% of the cell, where the density is under 0.001 electrons per bohr³."]}, "run_times": {"this_property": ["Our DFT code, r²SCAN+rVV10 single point with Bader charges (12 atoms, 120 k-points): 8 s on 16 vCPUs (AMD EPYC)."]}}